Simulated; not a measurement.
{"material": "amorphous Si₀.₆Er₀.₄O₁.₈ on monolayer MoS₂", "family": "amorphous insulators on monolayer channels", "design": {"channel": "MoS2", "host": "Si", "guest": "Er", "share": 0.4, "nitrogen": 0}, "what": "one periodic stack of amorphous Si₀.₆Er₀.₄O₁.₈ and monolayer MoS₂, with two interfaces", "formula": "Er18Mo12H8O85S24Si27", "method": "A stack is periodic, with one perfect trigonal prismatic sheet of 12 formula units between the two faces of a film of the insulator. The film was melted and quenched alone by the learned potential PET-MAD, with every mass set to 25 u, and four hydrogens on each face, which extra anions balance (two H₂O in an oxide). Restraints kept it within 21 Å, the anions apart, and each hydrogen on an anion near its face. That potential, with D3's dispersion, laid the sheet on the film and set the stack's height. Then r²SCAN+rVV10 relaxed its atoms for up to about eight steps at Γ, and r²SCAN at one other k-point lined up the sheet and the film's middle by the potentials at their atoms. The insulator's edges are medians over 6 cells of the glass alone, which PET-MAD quenched and r²SCAN relaxed. They are from PBE0 with 1/ε∞ of exact exchange, in one snapshot of PET-MAD's zero-point and 300 K vibrations. The sheet is cut from the 2H crystal, as r²SCAN+rVV10 relaxes that. Its edges are the free sheet's in HSE06, each moved as spin–orbit coupling moves r²SCAN's. The code is our DFT code, but for the crystal, the spin–orbit shifts and the glass's ε∞, which are VASP's.", "check_against_measurements": {"summary": "This method failed its check, against 20 barriers for holes by photoemission on MoS₂ and WS₂ of one or more layers. A change of insulator was 1.31 eV off (root mean square), where 0.5 was allowed and predicting no change gives 1.28. The values were 1.0 eV off, and the worst, one each of TiO₂ and ZnO, 2.5 eV. Three changes of channel on silica were 0.95 eV off, against 0.57. Six conduction edges by internal photoemission were from 0.4 eV too low to 1.4 eV too high. These figures are from before hydrogen was tethered to the anions in the melt. The channel's gap, which the barrier for electrons subtracts, is unchecked, as are the density, the permittivity and the bonds.", "properties": {}}, "known_limit": "Where our DFT code holds a lanthanide's 4f shell in the core, it uses pslibrary's PAW files with an added f projector. That projector was set by agreement with VASP, so a repeat in VASP isn't wholly independent.", "caveats": ["The barriers rest on the dipoles of the film's faces, which the potential and the assumed amount of hydrogen set, and the standard errors leave that out. The potential feels no long-range field, and nothing keeps a film unpolarised. So a stack's barriers are for the film's middle, between faces whose own can differ by 2 eV. An insulator that is grown on a sheet may meet it quite differently, and its screening of the sheet's gap isn't included.", "A stack has a gap if r²SCAN gives it over 0.3 eV at its one k-point. The others are averaged in, and the mean is unsound if they are the majority.", "The learned potential treated Er as Y. DFT has Er with its 4f shell in the core, so the edges leave out any 4f levels.", "By our own rule, a cell is partly crystallised if its cations' strongest Bragg peak is over half a perfect crystal's. Glassy ones have 0.15 to 0.4 of it, and some lie between.", "The hybrid's gaps of these glasses can miss those of real films by about 2 eV either way. Silica's is 9.9 eV against a measured 8.9 (Afanas'ev and Stesmans, 2000).", "The quick quench leaves defects in some films, such as molecules of water, or silicon with under four anions."], "against_photoemission": "This very pair wasn't compared. In the check's SiO₂ on monolayer MoS₂, the insulator's conduction edge over the channel's valence edge is 1.41 eV above one group's measured value. In the check's SiO₂ on multilayer MoS₂, the insulator's conduction edge over the channel's valence edge is 0.97 eV above one group's measured value. This design may miss by another amount.", "this_stack": {"electron_barrier_ev": 2.942, "hole_barrier_ev": 2.448, "r2scan_gap_at_one_k_point_ev": 2.064}, "mean_of_all_stacks": {"electron_barrier_ev": 2.785, "hole_barrier_ev": 2.605, "percent_with_a_gap": 100.0}, "partly_crystallised": false, "strongest_bragg_peak_of_the_cations": 0.269, "closest_pair_across_without_hydrogen": {"atoms": "S–O", "angstrom": 2.81}, "hydrogens_on_no_anion": 0, "oxygens_with_two_or_more_hydrogens": 0, "silicons_with_under_four_anions": 0, "quench_ps": 14.1, "structure_from_learned_potential": {"lattice_angstrom": [[11.0, 0.0, 0.0], [-5.5, 9.526, 0.0], [0.0, 0.0, 25.553]], "sites_fractional": [["Mo", 0.1525, 0.6471, 0.0593], ["S", 0.8216, 0.3145, 0.9979], ["S", 0.821, 0.3154, 0.12], ["Mo", 0.3188, 0.9797, 0.0586], ["S", 0.9869, 0.6467, 0.9979], ["S", 0.9852, 0.6475, 0.1196], ["Mo", 0.1514, 0.1449, 0.0586], ["S", 0.8189, 0.8151, 0.9989], ["S", 0.821, 0.8149, 0.1205], ["Mo", 0.3199, 0.482, 0.0598], ["S", 0.9857, 0.1472, 0.9983], ["S", 0.9877, 0.148, 0.1202], ["Mo", 0.4865, 0.8143, 0.0593], ["S", 0.1536, 0.4809, 0.9987], ["S", 0.1529, 0.4812, 0.1204], ["Mo", 0.4882, 0.3141, 0.0581], ["S", 0.1524, 0.9795, 0.9973], ["S", 0.1503, 0.9772, 0.1185], ["Mo", 0.6535, 0.6481, 0.0601], ["S", 0.3198, 0.3146, 0.9984], ["S", 0.3209, 0.3133, 0.1186], ["Mo", 0.8209, 0.9816, 0.0598], ["S", 0.4867, 0.6458, 0.9998], ["S", 0.4863, 0.6495, 0.1205], ["Mo", 0.6555, 0.1488, 0.0589], ["S", 0.3195, 0.813, 0.9981], ["S", 0.3192, 0.8146, 0.12], ["Mo", 0.8211, 0.4804, 0.0586], ["S", 0.4876, 0.147, 0.9978], ["S", 0.4871, 0.1477, 0.1193], ["Mo", 0.9852, 0.8127, 0.0583], ["S", 0.6549, 0.4825, 0.9982], ["S", 0.6538, 0.4799, 0.1195], ["Mo", 0.9867, 0.3141, 0.0593], ["S", 0.6548, 0.9811, 0.9987], ["S", 0.6539, 0.982, 0.1202], ["O", 0.964, 0.138, 0.4915], ["O", 0.0772, 0.2864, 0.829], ["Si", 0.4804, 0.931, 0.3371], ["Si", 0.5902, 0.17, 0.721], ["O", 0.7177, 0.4418, 0.4555], ["Er", 0.453, 0.3225, 0.2233], ["Er", 0.8042, 0.6782, 0.5056], ["O", 0.7713, 0.227, 0.2549], ["O", 0.8288, 0.5265, 0.7912], ["Er", 0.2195, 0.6469, 0.3182], ["O", 0.023, 0.3007, 0.5738], ["O", 0.9552, 0.9452, 0.8768], ["O", 0.3807, 0.8731, 0.2848], ["O", 0.4063, 0.0149, 0.3651], ["O", 0.2402, 0.3088, 0.2399], ["Er", 0.8607, 0.6548, 0.2662], ["O", 0.2776, 0.096, 0.2145], ["Si", 0.3328, 0.6837, 0.5521], ["O", 0.6919, 0.1961, 0.6728], ["O", 0.2146, 0.0631, 0.6454], ["Si", 0.9734, 0.5957, 0.8247], ["Si", 0.5125, 0.8661, 0.8586], ["O", 0.3657, 0.5761, 0.2931], ["O", 0.2127, 0.7106, 0.5793], ["O", 0.5718, 0.1327, 0.4473], ["Si", 0.5529, 0.6764, 0.4533], ["O", 0.4866, 0.8688, 0.6696], ["O", 0.0639, 0.6544, 0.2547], ["Si", 0.6446, 0.3456, 0.5076], ["O", 0.5658, 0.6141, 0.5086], ["O", 0.6017, 0.3224, 0.7411], ["Si", 0.6739, 0.0855, 0.8278], ["Si", 0.0403, 0.6318, 0.5635], ["O", 0.9864, 0.4754, 0.8564], ["O", 0.8658, 0.6156, 0.3521], ["O", 0.337, 0.3537, 0.8571], ["O", 0.155, 0.4002, 0.4698], ["O", 0.994, 0.8841, 0.2678], ["Si", 0.984, 0.7683, 0.3793], ["O", 0.6495, 0.028, 0.3358], ["Si", 0.1703, 0.3961, 0.605], ["O", 0.6607, 0.6908, 0.3035], ["O", 0.8208, 0.2142, 0.8437], ["O", 0.7047, 0.4312, 0.2472], ["O", 0.5649, 0.7569, 0.7475], ["O", 0.219, 0.1056, 0.5418], ["O", 0.4887, 0.8081, 0.5645], ["O", 0.4056, 0.0191, 0.5546], ["Er", 0.671, 0.8657, 0.6224], ["O", 0.6138, 0.8459, 0.455], ["O", 0.7694, 0.0464, 0.5651], ["O", 0.1641, 0.5847, 0.4033], ["O", 0.5297, 0.5501, 0.2183], ["Si", 0.2438, 0.3705, 0.8112], ["Si", 0.4543, 0.7255, 0.6995], ["Si", 0.3536, 0.1042, 0.5171], ["Er", 0.3171, 0.9204, 0.6417], ["O", 0.5346, 0.3686, 0.6385], ["O", 0.6647, 0.9311, 0.8274], ["O", 0.4867, 0.6394, 0.6554], ["O", 0.697, 0.4792, 0.5505], ["Si", 0.7069, 0.7457, 0.7445], ["O", 0.5476, 0.0284, 0.8729], ["Er", 0.693, 0.8546, 0.3613], ["O", 0.9565, 0.528, 0.6122], ["O", 0.2719, 0.5333, 0.8134], ["O", 0.993, 0.7511, 0.563], ["O", 0.9653, 0.729, 0.4409], ["O", 0.8818, 0.0366, 0.3106], ["O", 0.2425, 0.2949, 0.6134], ["O", 0.9989, 0.0586, 0.5911], ["Si", 0.0224, 0.2582, 0.4447], ["Si", 0.9354, 0.1381, 0.5537], ["Si", 0.1683, 0.1248, 0.598], ["O", 0.3735, 0.8039, 0.8222], ["O", 0.4733, 0.2728, 0.5132], ["Si", 0.254, 0.5572, 0.446], ["O", 0.2983, 0.5244, 0.5701], ["Er", 0.263, 0.9848, 0.2882], ["Si", 0.6718, 0.2897, 0.2795], ["O", 0.2818, 0.3264, 0.7568], ["Er", 0.8778, 0.2295, 0.3384], ["O", 0.1159, 0.664, 0.787], ["O", 0.0784, 0.4075, 0.3154], ["O", 0.063, 0.2146, 0.391], ["O", 0.7182, 0.6899, 0.8835], ["Si", 0.2673, 0.6656, 0.791], ["O", 0.9653, 0.7185, 0.8568], ["O", 0.6664, 0.6632, 0.4156], ["Er", 0.0503, 0.547, 0.6973], ["O", 0.1151, 0.7706, 0.6731], ["Er", 0.916, 0.7442, 0.6449], ["O", 0.399, 0.5666, 0.4261], ["Er", 0.5922, 0.0105, 0.5084], ["O", 0.6444, 0.5755, 0.7426], ["Er", 0.2306, 0.3349, 0.3266], ["Er", 0.9417, 0.5068, 0.4304], ["O", 0.965, 0.3837, 0.7592], ["Si", 0.4384, 0.1189, 0.4154], ["O", 0.4973, 0.752, 0.9008], ["Er", 0.7286, 0.3568, 0.6172], ["Er", 0.3731, 0.2609, 0.6966], ["O", 0.4561, 0.7891, 0.3642], ["O", 0.7373, 0.7256, 0.5904], ["O", 0.1506, 0.4523, 0.6582], ["Si", 0.9968, 0.9877, 0.3138], ["O", 0.506, 0.1835, 0.2718], ["O", 0.3079, 0.679, 0.4903], ["O", 0.6226, 0.1072, 0.7719], ["O", 0.4255, 0.0877, 0.7041], ["O", 0.4724, 0.4235, 0.3085], ["O", 0.6978, 0.2504, 0.5376], ["O", 0.897, 0.2889, 0.4275], ["O", 0.4495, 0.2619, 0.396], ["O", 0.822, 0.5309, 0.6896], ["O", 0.8195, 0.802, 0.7922], ["O", 0.7919, 0.8247, 0.6914], ["O", 0.1611, 0.1045, 0.3197], ["O", 0.7315, 0.3332, 0.339], ["Er", 0.5233, 0.5216, 0.5886], ["O", 0.1274, 0.8061, 0.3493], ["Si", 0.865, 0.7903, 0.8516], ["Si", 0.7248, 0.4871, 0.7419], ["O", 0.3094, 0.0401, 0.4586], ["O", 0.0013, 0.5494, 0.5097], ["Er", 0.6243, 0.4572, 0.3738], ["Si", 0.5081, 0.5749, 0.2784], ["O", 0.3001, 0.6692, 0.7277], ["O", 0.9346, 0.8851, 0.3677], ["Si", 0.9654, 0.3405, 0.8188], ["H", 0.0672, 0.6077, 0.2233], ["H", 0.7196, 0.1312, 0.2431], ["H", 0.1935, 0.1022, 0.2112], ["H", 0.2353, 0.3867, 0.2251], ["H", 0.7186, 0.6242, 0.9083], ["H", 0.9541, 0.0228, 0.8598], ["H", 0.5721, 0.7289, 0.8988], ["H", 0.316, 0.3691, 0.8922]]}, "structure_after_r2scan": {"lattice_angstrom": [[11.0, 0.0, 0.0], [-5.5, 9.526, 0.0], [0.0, 0.0, 25.553]], "sites_fractional": [["Mo", 0.1427, 0.6253, 0.0614], ["S", 0.8104, 0.2919, 0.9999], ["S", 0.8094, 0.2915, 0.1226], ["Mo", 0.3087, 0.9584, 0.0611], ["S", 0.9757, 0.6244, 0.0001], ["S", 0.9751, 0.6245, 0.1225], ["Mo", 0.142, 0.1238, 0.0614], ["S", 0.8083, 0.7919, 0.001], ["S", 0.809, 0.791, 0.1232], ["Mo", 0.3098, 0.4596, 0.0615], ["S", 0.9757, 0.1248, 0.0006], ["S", 0.9765, 0.1252, 0.123], ["Mo", 0.476, 0.7924, 0.0607], ["S", 0.1427, 0.4585, 0.0003], ["S", 0.143, 0.4591, 0.1229], ["Mo", 0.4764, 0.291, 0.0605], ["S", 0.1417, 0.9578, 0.9998], ["S", 0.1408, 0.9557, 0.1218], ["Mo", 0.6415, 0.625, 0.0621], ["S", 0.3086, 0.2916, 0.0001], ["S", 0.311, 0.2926, 0.1215], ["Mo", 0.8096, 0.9587, 0.062], ["S", 0.476, 0.624, 0.0006], ["S", 0.4752, 0.6279, 0.1222], ["Mo", 0.6434, 0.1258, 0.061], ["S", 0.3088, 0.7917, 0.9998], ["S", 0.3096, 0.7924, 0.1223], ["Mo", 0.8093, 0.4575, 0.0613], ["S", 0.4761, 0.1244, 0.9997], ["S", 0.4767, 0.125, 0.1221], ["Mo", 0.9751, 0.7909, 0.0611], ["S", 0.6433, 0.4595, 0.0002], ["S", 0.6417, 0.457, 0.1223], ["Mo", 0.9763, 0.2917, 0.0617], ["S", 0.6445, 0.9595, 0.0003], ["S", 0.6421, 0.9588, 0.1225], ["O", 0.9661, 0.1497, 0.4914], ["O", 0.0828, 0.2948, 0.8228], ["Si", 0.4835, 0.9326, 0.3376], ["Si", 0.5933, 0.1763, 0.7184], ["O", 0.7242, 0.4501, 0.4562], ["Er", 0.4521, 0.3268, 0.2277], ["Er", 0.8057, 0.6803, 0.5052], ["O", 0.7741, 0.2371, 0.2579], ["O", 0.8281, 0.5306, 0.7892], ["Er", 0.2191, 0.6494, 0.3185], ["O", 0.0275, 0.309, 0.5745], ["O", 0.9474, 0.9447, 0.8764], ["O", 0.378, 0.8747, 0.2867], ["O", 0.4113, 0.0178, 0.3663], ["O", 0.2412, 0.3116, 0.2411], ["Er", 0.8691, 0.6598, 0.2704], ["O", 0.2842, 0.0991, 0.2176], ["Si", 0.3372, 0.6915, 0.5513], ["O", 0.6977, 0.2065, 0.6708], ["O", 0.2231, 0.0719, 0.6435], ["Si", 0.975, 0.6009, 0.8214], ["Si", 0.5156, 0.8721, 0.8571], ["O", 0.3615, 0.577, 0.2953], ["O", 0.2162, 0.7169, 0.579], ["O", 0.5793, 0.131, 0.4481], ["Si", 0.5584, 0.684, 0.4533], ["O", 0.4933, 0.88, 0.6661], ["O", 0.0543, 0.638, 0.2584], ["Si", 0.651, 0.3533, 0.5083], ["O", 0.5718, 0.6185, 0.5079], ["O", 0.6036, 0.3285, 0.7384], ["Si", 0.6767, 0.0899, 0.8248], ["Si", 0.0434, 0.6375, 0.5622], ["O", 0.9895, 0.4803, 0.8522], ["O", 0.868, 0.621, 0.3544], ["O", 0.3426, 0.3648, 0.8524], ["O", 0.1588, 0.4109, 0.4702], ["O", 0.9909, 0.8871, 0.2686], ["Si", 0.9864, 0.776, 0.3807], ["O", 0.6522, 0.0317, 0.3352], ["Si", 0.1765, 0.4058, 0.6046], ["O", 0.6589, 0.6966, 0.305], ["O", 0.826, 0.2184, 0.8384], ["O", 0.7046, 0.4411, 0.2526], ["O", 0.5688, 0.7659, 0.7444], ["O", 0.2245, 0.1149, 0.5407], ["O", 0.4945, 0.8145, 0.5633], ["O", 0.4094, 0.0249, 0.5556], ["Er", 0.6755, 0.8711, 0.6206], ["O", 0.6199, 0.8537, 0.456], ["O", 0.7732, 0.0527, 0.5655], ["O", 0.1668, 0.5924, 0.4025], ["O", 0.5221, 0.548, 0.2211], ["Si", 0.2498, 0.3799, 0.8058], ["Si", 0.4587, 0.7364, 0.6963], ["Si", 0.3592, 0.1107, 0.5174], ["Er", 0.3197, 0.9277, 0.6403], ["O", 0.5404, 0.3789, 0.637], ["O", 0.6661, 0.9346, 0.8249], ["O", 0.4923, 0.65, 0.6525], ["O", 0.7017, 0.4869, 0.5508], ["Si", 0.7098, 0.7526, 0.7414], ["O", 0.5531, 0.0353, 0.8708], ["Er", 0.6975, 0.8609, 0.3614], ["O", 0.9586, 0.5347, 0.6113], ["O", 0.2761, 0.5417, 0.8075], ["O", 0.9925, 0.7542, 0.5619], ["O", 0.9678, 0.7352, 0.442], ["O", 0.8852, 0.0448, 0.3127], ["O", 0.2462, 0.3026, 0.6138], ["O", 0.0041, 0.0667, 0.5901], ["Si", 0.0275, 0.2696, 0.4446], ["Si", 0.9393, 0.1471, 0.5538], ["Si", 0.1735, 0.1333, 0.597], ["O", 0.3754, 0.8098, 0.8211], ["O", 0.48, 0.2785, 0.5132], ["Si", 0.2582, 0.5668, 0.4455], ["O", 0.3047, 0.5322, 0.5688], ["Er", 0.2749, 0.9996, 0.2927], ["Si", 0.6746, 0.2986, 0.2834], ["O", 0.2906, 0.3352, 0.7521], ["Er", 0.8799, 0.2351, 0.3398], ["O", 0.1178, 0.6714, 0.7837], ["O", 0.0776, 0.4108, 0.3154], ["O", 0.0694, 0.2251, 0.3913], ["O", 0.7157, 0.6907, 0.8801], ["Si", 0.2707, 0.6755, 0.7875], ["O", 0.9658, 0.7228, 0.8538], ["O", 0.6708, 0.6703, 0.4151], ["Er", 0.0547, 0.559, 0.6942], ["O", 0.1166, 0.7791, 0.6703], ["Er", 0.9163, 0.7466, 0.6427], ["O", 0.4032, 0.5741, 0.4271], ["Er", 0.5973, 0.0153, 0.5103], ["O", 0.6459, 0.5821, 0.7405], ["Er", 0.2276, 0.3395, 0.3262], ["Er", 0.9448, 0.5153, 0.4296], ["O", 0.9675, 0.3938, 0.7546], ["Si", 0.4485, 0.1232, 0.4166], ["O", 0.4987, 0.7589, 0.9002], ["Er", 0.7327, 0.3669, 0.6168], ["Er", 0.3785, 0.2658, 0.693], ["O", 0.4632, 0.7922, 0.3646], ["O", 0.7396, 0.7307, 0.589], ["O", 0.1588, 0.4682, 0.6568], ["Si", 0.9989, 0.9935, 0.3144], ["O", 0.5083, 0.1917, 0.2757], ["O", 0.311, 0.6895, 0.4896], ["O", 0.6214, 0.1102, 0.7694], ["O", 0.4292, 0.0943, 0.7008], ["O", 0.4705, 0.4276, 0.3121], ["O", 0.7029, 0.2578, 0.5389], ["O", 0.9031, 0.3007, 0.4261], ["O", 0.4632, 0.2679, 0.3977], ["O", 0.8257, 0.54, 0.6877], ["O", 0.823, 0.8087, 0.7891], ["O", 0.7948, 0.8297, 0.6881], ["O", 0.1634, 0.1105, 0.3204], ["O", 0.7357, 0.3399, 0.3427], ["Er", 0.5301, 0.5322, 0.5876], ["O", 0.1278, 0.8147, 0.3488], ["Si", 0.8635, 0.7925, 0.849], ["Si", 0.726, 0.4933, 0.7394], ["O", 0.3175, 0.0459, 0.4591], ["O", 0.0058, 0.5549, 0.5084], ["Er", 0.6283, 0.4641, 0.3751], ["Si", 0.5061, 0.5784, 0.2812], ["O", 0.3046, 0.6848, 0.7242], ["O", 0.9353, 0.891, 0.3685], ["Si", 0.9693, 0.3473, 0.8136], ["H", 0.0392, 0.5637, 0.2344], ["H", 0.723, 0.1411, 0.2459], ["H", 0.1957, 0.0953, 0.2116], ["H", 0.2399, 0.391, 0.2257], ["H", 0.703, 0.605, 0.8953], ["H", 0.9498, 0.0243, 0.8597], ["H", 0.573, 0.735, 0.8992], ["H", 0.3162, 0.371, 0.8877]]}, "definitions": "The barrier for holes is the channel's valence edge less the insulator's, and that for electrons is the insulator's conduction edge less the channel's. By our own rule, the glass's valence edge passes over one filled level for every 20 anions, which in oxides usually puts it 0.2 to 0.7 eV under the highest, and with nitrogen can put it further. Its conduction edge passes over up to as many empty levels that are spread over fewer than ten atoms.", "run_times": ["r²SCAN and HSE06 on the channel in our DFT code, 2 runs (3 to 12 atoms): 8 to 30 s each on 16 vCPUs (AMD EPYC, Intel Xeon).", "melt, quench and vibrations of the glass with PET-MAD, 6 runs (112 atoms): 2,034 to 2,403 s each on 4 vCPUs (AMD EPYC).", "r²SCAN relaxation of the glass in our DFT code, 6 runs (112 atoms): 150 to 847 s each on 16 vCPUs (AMD EPYC, Intel Xeon).", "levels of the glass in our DFT code, once with HSE06 and twice with dielectric-dependent PBE0, 6 runs (112 atoms): 226 to 433 s each on 16 vCPUs (AMD EPYC).", "melt and quench of the film with PET-MAD, 16 runs (138 atoms): 1,962 to 2,757 s each on 4 vCPUs (AMD EPYC).", "relaxation of the sheet on the film with PET-MAD and D3, 16 runs (174 atoms): 314 to 803 s each on 4 vCPUs (AMD EPYC, Intel Xeon).", "r²SCAN+rVV10 relaxation of the stack in our DFT code, 16 runs (174 atoms): 73 to 427 s each on 16 vCPUs (AMD EPYC, Intel Xeon)."]}